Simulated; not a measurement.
{"formula": "NbNi9Cu2", "space_group": "P4/mmm", "property": "magnetic moments under pressure", "method": {"name": "r²SCAN, from cells of slightly less and more volume with the shape and atoms relaxed, at 0 K", "program": "dft", "known_error": "In our tests of r²SCAN on three strongly magnetic metals, the net moment's fall with pressure was within 12% of the measured one in two of them, but three times too small in YFe₂, and in 29 crystals whose d ln m/d ln V was 1 or more, another meta-GGA found no magnetic order in half, and typically differed by a factor of two in the rest."}, "notes": ["The remaining notes are on the crystal's structure and ground state.", "r²SCAN can give a metal moments that are too large, or that the real one lacks, and can choose the wrong order."], "caution": "The crystal's structure or ground state is in some doubt; see the notes after the results.", "values": {"log_moment_slope_with_log_volume": 1.0, "hydrostatic_bulk_modulus_GPa": 212}, "structure": {"cell": {"a": 3.569, "c": 10.515}, "sites": [["Nb", "1a", 0, 0, 0], ["Ni", "1c", 0.5, 0.5, 0], ["Ni", "2e", 0, 0.5, 0.5], ["Ni", "2h", 0.5, 0.5, 0.3371], ["Ni", "4i", 0, 0.5, 0.1738], ["Cu", "2g", 0, 0, 0.3391]], "relaxed_in": "r²SCAN", "starting_structure": "a calculated one from the Alexandria database"}, "ground_state": {"method": "r²SCAN", "program": "dft", "energy_above_hull_meV_per_atom": 40, "magnetic_order": "ferromagnetic", "kind_of_order_is_decided_in_this_method": false}, "notes_on_the_results": {"notes": ["With 2% less and more volume (steps of 0.02 in ln V), and the shape and atoms relaxed, in the same magnetic order, the pressure changes by +4.44 and −4.03 GPa, which is a bulk modulus of 212 GPa. Each 1% of volume changes a by 0.33% and c by 0.34%.", "The integral of the spin density's size, which is 0.36 μB per atom, changes by −2.02% when squeezed and by +1.96% when stretched, so d ln m/d ln V is 1.00. The net moment changes by −0.041 and +0.036 μB per formula unit.", "The remaining notes are on the crystal's structure and ground state.", "The magnetic order is undecided, since the lowest states are too close to rank with confidence."]}, "run_times": {"this_property": ["r²SCAN relaxation in a fixed cell, 7 runs (12 atoms, 726 k-points, spin-polarised): from 37 s (1 step) to 85 s (4 steps) on 16 vCPUs (Intel Xeon), summing to 6.5 min."]}}